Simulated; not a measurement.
{"film": "amorphous Si₂N₂O", "gas": "NH₃", "bond": "Si–N", "reaction": "Si–N + NH₃ → Si–NH₂ + H–N", "method": "Plane-wave PAW DFT in VASP 6.6.1, at Γ, in fixed periodic cells with one molecule and no spin. The learned potential PET-MAD, with D3(BJ), proposed paths from each bond's roomiest sides, chose the bonds that DFT repeats, and chose the optimiser's steps. r²SCAN+rVV10 converged every minimum and saddle on its own forces at 400 eV, and relaxed down both sides of each saddle. Vibrations, and the energies that an outcome or a doubt quotes, are also at those settings. The other energies are single points at those structures, at 600 eV and with harder PAW datasets for most non-metals, in r²SCAN+rVV10, r²SCAN, rev-vdW-DF2 and PBE0-D3(BJ), of which the last three may prefer other structures. The top and the products were also tried as a triplet and with opposed spins, in r²SCAN+rVV10.", "cells": "The film is modelled by 6 periodic cells, with no surface, which were chosen from 32 for a low energy, a wide gap and few dangling bonds. First the learned potential PET-MAD-S 1.6 quenched 1 from the melt at a median of about 60 K/ps, with springs to keep hot anions from pairing; learned NEP potentials quenched 5 from the melt at a median of about 4 K/ps and a chosen density, with springs against gas molecules, and the learned PET-MAD-S 1.6 annealed those. r²SCAN, in an earlier build of our DFT code, then aged each by keeping whichever of over 100 local disturbances lowered it, and r²SCAN+rVV10 relaxed it to zero stress. This record uses 3 of them, with their atoms relaxed again in VASP.", "atoms_in_a_cell": {"N": 44, "O": 22, "Si": 44}, "check_against_measurements": "These reactions missed our check against the literature, which is thin, and covers only H₂O and H₂ at Si–O, Ge–O, Si–Si and Si–N. With zero-point energies, r²SCAN+rVV10's lowest energies of reaction were 0.5 to 1.6 eV under four measured enthalpies, in silica, a sodium silicate and amorphous silicon, with one sign right. That mean error of 1.1 eV, or 530% of their size, misses both our first mark of 35% and the looser 0.3 eV that replaced it. Looking afterwards, we found each measured value between our lowest and typical ones, so these quickly made cells' most strained bonds are probably weaker than those that such measurements see. Only two of three measured orders were right, as H₂ came out harder to free from silicon than from its nitride. Two barriers met their mark of 25% on average, which says little: H₂'s release from silicon was 36% too high, and SiO₂'s typical barrier for H₂O matched a value that a model only extrapolates from the growth of cracks.", "known_errors": "In 14 such reactions of small molecules, all four functionals put the top too low against CCSD(T), by 0.16 to 0.23 eV on average (12 to 18%). So their agreement doesn't bound the error, and a rate may be 10³ to 10⁴ times too high at 25 °C, though tunnelling would raise the true one. Their energies of reaction were 0.03 to 0.05 eV off (4 to 8%). At 26 bonds in films, none of them a sulphide or selenide, our second DFT code agreed in r²SCAN+rVV10 to about 0.01 eV (1 to 2%). So did a 2×2×2 mesh, but for In₂O₃ and silicon's Si–Si, where it was 0.05 to 0.08 eV higher (3 to 13%). The search can miss the molecule's lowest pose near a bond, which leaves a barrier too low. The rest is by the learned potential. In a cell twice as wide, tops moved by 0.05 eV on average (3%) and products by 0.08 eV (13%), mostly down. The choice of random bonds leaves a typical value unsure by about 0.2 eV (11% of a top, and 27% of an energy of reaction), and a lowest value depends on these cells' few most strained bonds. In eight cases of silicon's compounds with no metal, a search with twice the effort moved no lowest or median top or energy of reaction by over 0.07 eV (7% of their mean size).", "definitions": "The molecule H–Y splits across one of the film's bonds M–X, to give M–Y and X–H. Here M is Si, X is N, and Y is the molecule's N. Energies over the free gas include the strain of making room in a cell of fixed volume, which a surface would spare, and which can outweigh the bonds' own energies in a dense film or for a large molecule. The molecule reacts alone, inside the film. A second molecule, a surface, a charge or a radical can lower the barrier greatly. Other reactions, as where H goes to an atom that isn't bonded to M, weren't searched, and may be easier or end lower. These products too may lie lower once they have moved further apart. The top is the path's highest saddle, and the barrier counts from the lowest minimum found before it, which is usually the intact molecule near the bond or bound to M. Its way through the film to that minimum isn't included, and may be the slower step. The potential also proposed other forms of the molecule and of the products near the path's two ends, and the ways between those and the path weren't followed. The energy of reaction is that of the products' lowest form found. Where the film relaxed lower once the gas was taken away, energies count from that. Rates are for one bond, by harmonic transition-state theory, with no tunnelling or back reaction. Only the molecule, M, X and X's own H vibrate, none more softly than 60 cm⁻¹. A prefactor goes with the barrier as given, and so holds the zero-point term. The rate at 1 bar is the rate once there times the chance that a molecule is there, in equilibrium with an ideal gas, and free energies have each gas at 1 bar. The film needn't last at these temperatures.", "search": "The cells have 396 such bonds. The potential searched 24 at random, and 24 more whose tops or products were their cell's lowest in a quicker look at the rest. At the random ones it found a saddle at 16, products that didn't last at 3, other bonds reacting too or instead at 3 and no path at 2. Those counts aren't DFT's. At each bond with a barrier the potential then tried eight more poses of the intact molecule, and any in which the film had moved far or settled was passed over. DFT relaxed the lowest if it looked likely to add at least 0.08 eV and a tenth to the barrier, beyond any lasting change of the film at the path's start. ", "summary_eV": {"the lowest top over the free gas": {"r²SCAN+rVV10": 0.04, "r²SCAN": 0.33, "rev-vdW-DF2": 0.29, "PBE0-D3(BJ)": -0.07}, "the barrier at the bond with the lowest top": {"r²SCAN+rVV10": 0.45, "r²SCAN": 0.43, "rev-vdW-DF2": 0.55, "PBE0-D3(BJ)": 0.42}, "the lowest energy of reaction": {"r²SCAN+rVV10": -1.15, "r²SCAN": -0.86, "rev-vdW-DF2": -0.82, "PBE0-D3(BJ)": -1.28}, "a typical top over the free gas": {"r²SCAN+rVV10": 2.7, "r²SCAN": 3.04, "rev-vdW-DF2": 2.67, "PBE0-D3(BJ)": 2.61, "note": "It's over 3 bonds. M and X stay bonded at 2 of them. A doubt at one of them: The path's own end is only 0.01 eV under its top, so the way on to the products' lowest form may pass higher."}, "a typical barrier": {"r²SCAN+rVV10": 2.18, "r²SCAN": 2.19, "rev-vdW-DF2": 2.06, "PBE0-D3(BJ)": 2.23, "note": "It's over 3 bonds. M and X stay bonded at 2 of them. A doubt at one of them: The path's own end is only 0.01 eV under its top, so the way on to the products' lowest form may pass higher."}, "a typical energy of reaction": {"r²SCAN+rVV10": 1.65, "r²SCAN": 1.98, "rev-vdW-DF2": 1.67, "PBE0-D3(BJ)": 1.49, "note": "It's over 3 bonds. M and X stay bonded at 2 of them."}}, "methods_agree_on": {"the sign of the lowest energy of reaction": true, "the sign of a typical energy of reaction": true, "the order of the bonds' tops": true, "the order of their energies of reaction": true}, "bonds": [{"cell": 2, "atoms_M_and_X": [89, 43], "chosen_for": "a low top", "outcome": "The path has one saddle. With the rest of the film held, the reacting atoms have no unstable vibration at the top, so their softest stands in for it, and any rate is rougher.", "over_the_free_gas_and_the_bare_film_eV": {"before the top": {"r²SCAN+rVV10": -0.17, "r²SCAN": 0.15, "rev-vdW-DF2": 0.03, "PBE0-D3(BJ)": -0.31}, "top": {"r²SCAN+rVV10": 0.41, "r²SCAN": 0.7, "rev-vdW-DF2": 0.64, "PBE0-D3(BJ)": 0.25}, "products": {"r²SCAN+rVV10": -0.76, "r²SCAN": -0.47, "rev-vdW-DF2": -0.4, "PBE0-D3(BJ)": -0.89}}, "barrier_eV": {"r²SCAN+rVV10": 0.57, "r²SCAN": 0.56, "rev-vdW-DF2": 0.61, "PBE0-D3(BJ)": 0.56}, "r²SCAN+rVV10": {"zero-point_energies_to_add_eV": {"before the top": 0.19, "top": 0.13, "products": 0.13}, "bare_film": {"M's_neighbours_Å": "O 1.61, O 1.63, N 1.66, N 1.76", "X's_neighbours_Å": "Si 1.72, Si 1.76, Si 1.76", "angles_at_X_from_M_degrees": [116, 130], "distances_Å": {"M–X": 1.76}, "Bader_charges": {"M": 3.2, "X": -2.32}, "gap_at_Γ_eV": {"r²SCAN+rVV10": 3.6, "PBE0-D3(BJ)": 5.38}}, "before the top": {"distances_Å": {"M–X": 1.88, "M–Y": 1.83, "Y–H": 1.03, "X–H": 2.44}, "Bader_charges": {"M": 3.21, "X": -2.31, "Y": -1.43, "H": 0.52}, "Y's_neighbours_Å": "H 1.02, H 1.02, H 1.03, Si 1.83", "gap_at_Γ_eV": {"r²SCAN+rVV10": 3.3, "PBE0-D3(BJ)": 5.08}}, "top": {"distances_Å": {"M–X": 2.63, "M–Y": 1.8, "Y–H": 1.04, "X–H": 1.86}, "Bader_charges": {"M": 3.19, "X": -2.24, "Y": -1.53, "H": 0.54}, "gap_at_Γ_eV": {"r²SCAN+rVV10": 2.94, "PBE0-D3(BJ)": 4.69}}, "products": {"distances_Å": {"M–X": 3.07, "M–Y": 1.68, "Y–H": 2.69, "X–H": 1.01}, "Bader_charges": {"M": 3.2, "X": -2.08, "Y": -1.66, "H": 0.5}, "Y's_neighbours_Å": "H 1.01, H 1.02, Si 1.68", "gap_at_Γ_eV": {"r²SCAN+rVV10": 3.53, "PBE0-D3(BJ)": 5.29}}, "atoms_about_M_at_the_top_Å": "Si(M) 0.00 0.00 0.00; O 0.95 -1.26 -0.07; O 0.52 1.10 -1.07; N 0.27 0.49 1.55; N(Y) -1.42 -0.55 -0.97; H(H) -2.26 -0.39 -0.38; H -1.53 0.07 -1.79; H -1.40 -1.52 -1.31; N(X) -2.25 0.28 1.34; Si 0.69 2.70 -0.88; Si 0.16 2.10 2.14; Si -2.75 1.84 1.36; Si -3.22 -0.96 1.72; N -2.93 2.55 -0.15; N -1.51 2.71 2.36; N -2.23 -2.35 2.22; N -1.82 -2.73 -2.93; N -4.18 -1.43 0.29; O -3.64 -0.77 -2.45; N -4.55 1.95 1.51; N -4.44 -0.47 2.87", "rates": {"25 °C": {"log10_prefactor_per_s": 13.6, "log10_rate_once_there_per_s": 4.0, "log10_rate_at_1_bar_per_s": -4.1, "its_range_over_the_methods": [-9.2, -1.5], "free_energy_of_reaction_eV": -0.17}, "400 °C": {"log10_prefactor_per_s": 13.3, "log10_rate_once_there_per_s": 9.0, "log10_rate_at_1_bar_per_s": 0.6, "its_range_over_the_methods": [-1.7, 1.7], "free_energy_of_reaction_eV": 0.46}, "900 °C": {"log10_prefactor_per_s": 13.1, "log10_rate_once_there_per_s": 10.7, "log10_rate_at_1_bar_per_s": 2.3, "its_range_over_the_methods": [1.0, 3.0], "free_energy_of_reaction_eV": 1.25}}}}, {"cell": 2, "atoms_M_and_X": [93, 13], "chosen_for": "a low top", "outcome": "The path has one saddle. The products' lowest form is 0.46 eV under the path's own end.", "over_the_free_gas_and_the_bare_film_eV": {"before the top": {"r²SCAN+rVV10": -0.41, "r²SCAN": -0.11, "rev-vdW-DF2": -0.26, "PBE0-D3(BJ)": -0.49}, "top": {"r²SCAN+rVV10": 0.04, "r²SCAN": 0.33, "rev-vdW-DF2": 0.29, "PBE0-D3(BJ)": -0.07}, "products": {"r²SCAN+rVV10": -0.62, "r²SCAN": -0.32, "rev-vdW-DF2": -0.35, "PBE0-D3(BJ)": -0.71}}, "barrier_eV": {"r²SCAN+rVV10": 0.45, "r²SCAN": 0.43, "rev-vdW-DF2": 0.55, "PBE0-D3(BJ)": 0.42}, "r²SCAN+rVV10": {"zero-point_energies_to_add_eV": {"before the top": 0.16, "top": 0.04, "products": 0.11}, "top's_imaginary_wavenumber_with_the_rest_of_the_film_held_per_cm": 378, "bare_film": {"M's_neighbours_Å": "N 1.74, N 1.76, N 1.77, N 1.79", "X's_neighbours_Å": "Si 1.71, Si 1.73, Si 1.79", "angles_at_X_from_M_degrees": [93, 156], "distances_Å": {"M–X": 1.79}, "Bader_charges": {"M": 3.08, "X": -2.3}, "gap_at_Γ_eV": {"r²SCAN+rVV10": 3.6, "PBE0-D3(BJ)": 5.38}}, "before the top": {"distances_Å": {"M–X": 1.91, "M–Y": 1.91, "Y–H": 1.02, "X–H": 2.37}, "Bader_charges": {"M": 3.11, "X": -2.3, "Y": -1.41, "H": 0.48}, "Y's_neighbours_Å": "H 1.02, H 1.03, H 1.03, Si 1.91", "gap_at_Γ_eV": {"r²SCAN+rVV10": 3.68, "PBE0-D3(BJ)": 5.46}}, "top": {"distances_Å": {"M–X": 2.68, "M–Y": 1.82, "Y–H": 1.16, "X–H": 1.41}, "Bader_charges": {"M": 3.09, "X": -2.18, "Y": -1.54, "H": 0.52}, "gap_at_Γ_eV": {"r²SCAN+rVV10": 3.69, "PBE0-D3(BJ)": 5.47}}, "products": {"distances_Å": {"M–X": 2.75, "M–Y": 1.7, "Y–H": 3.42, "X–H": 1.02}, "Bader_charges": {"M": 3.1, "X": -2.0, "Y": -1.64, "H": 0.45}, "Y's_neighbours_Å": "H 1.01, H 1.01, Si 1.70", "gap_at_Γ_eV": {"r²SCAN+rVV10": 3.69, "PBE0-D3(BJ)": 5.48}}, "atoms_about_M_at_the_top_Å": "Si(M) 0.00 0.00 0.00; N -0.77 1.04 -1.13; N -0.87 -1.35 0.62; N 0.60 0.27 1.62; N(Y) 1.32 -0.86 -0.92; H(H) 1.79 0.14 -1.28; H 1.96 -1.39 -0.32; Si 0.01 -1.32 2.12; H 1.08 -1.45 -1.72; N(X) 1.69 1.54 -1.39; Si 0.36 1.73 -2.31; Si 3.22 1.85 -1.85; O 0.11 3.30 -2.55; O 1.89 -3.30 -2.49; N 4.20 1.68 -0.49; O 3.50 0.78 -3.06; N 3.86 3.45 -2.08", "rates": {"25 °C": {"log10_prefactor_per_s": 14.6, "log10_rate_once_there_per_s": 7.0, "log10_rate_at_1_bar_per_s": 3.7, "its_range_over_the_methods": [-1.2, 5.4], "free_energy_of_reaction_eV": -0.06}, "400 °C": {"log10_prefactor_per_s": 13.5, "log10_rate_once_there_per_s": 10.1, "log10_rate_at_1_bar_per_s": 4.1, "its_range_over_the_methods": [2.0, 4.9], "free_energy_of_reaction_eV": 0.54}, "900 °C": {"log10_prefactor_per_s": 13.2, "log10_rate_once_there_per_s": 11.3, "log10_rate_at_1_bar_per_s": 4.5, "its_range_over_the_methods": [3.2, 4.9], "free_energy_of_reaction_eV": 1.3}}}}, {"cell": 3, "atoms_M_and_X": [71, 28], "chosen_for": "being typical", "outcome": "The path has one saddle. The barrier counts from another minimum of the molecule's, which lies 0.55 eV under the path's start. That minimum was found close by in another search, which may not be among these runs. The molecule rests on another atom than M, and the barrier includes its move from there, where it may split more easily. With the rest of the film held, the reacting atoms have no unstable vibration at the top, so their softest stands in for it, and any rate is rougher. The products' lowest form is 0.88 eV under the path's own end. M and X stay bonded in the products.", "over_the_free_gas_and_the_bare_film_eV": {"before the top": {"r²SCAN+rVV10": 0.35, "r²SCAN": 0.67, "rev-vdW-DF2": 0.45, "PBE0-D3(BJ)": 0.2}, "top": {"r²SCAN+rVV10": 2.43, "r²SCAN": 2.78, "rev-vdW-DF2": 2.41, "PBE0-D3(BJ)": 2.36}, "products": {"r²SCAN+rVV10": 1.54, "r²SCAN": 1.89, "rev-vdW-DF2": 1.44, "PBE0-D3(BJ)": 1.43}}, "barrier_eV": {"r²SCAN+rVV10": 2.08, "r²SCAN": 2.1, "rev-vdW-DF2": 1.96, "PBE0-D3(BJ)": 2.16}, "r²SCAN+rVV10": {"zero-point_energies_to_add_eV": {"before the top": 0.19, "top": 0.05, "products": 0.16}, "bare_film": {"M's_neighbours_Å": "O 1.64, N 1.69, N 1.72, N 1.75", "X's_neighbours_Å": "Si 1.68, Si 1.69, Si 1.73", "angles_at_X_from_M_degrees": [90, 156], "distances_Å": {"M–X": 1.69}, "Bader_charges": {"M": 3.15, "X": -2.32}, "gap_at_Γ_eV": {"r²SCAN+rVV10": 3.21, "PBE0-D3(BJ)": 4.96}}, "before the top": {"distances_Å": {"M–X": 1.72, "M–Y": 3.0, "Y–H": 1.03, "X–H": 2.02}, "Bader_charges": {"M": 3.14, "X": -2.31, "Y": -1.37, "H": 0.46}, "Y's_neighbours_Å": "H 1.01, H 1.03, H 1.03, Si 1.93", "other_bonds_changed": {"made": {"Si–N(Y)": 1}}, "gap_at_Γ_eV": {"r²SCAN+rVV10": 3.25, "PBE0-D3(BJ)": 5.0}}, "top": {"distances_Å": {"M–X": 1.89, "M–Y": 1.84, "Y–H": 1.5, "X–H": 1.11}, "Bader_charges": {"M": 3.13, "X": -2.14, "Y": -1.57, "H": 0.5}, "gap_at_Γ_eV": {"r²SCAN+rVV10": 3.29, "PBE0-D3(BJ)": 5.04}}, "products": {"distances_Å": {"M–X": 1.86, "M–Y": 1.88, "Y–H": 3.45, "X–H": 1.02}, "Bader_charges": {"M": 3.13, "X": -2.07, "Y": -1.64, "H": 0.48}, "Y's_neighbours_Å": "H 1.02, H 1.02, Si 1.88, Si 1.96", "other_bonds_changed": {"made": {"Si–N(Y)": 1}}, "gap_at_Γ_eV": {"r²SCAN+rVV10": 3.21, "PBE0-D3(BJ)": 4.96}}, "atoms_about_M_at_the_top_Å": "Si(M) 0.00 0.00 0.00; O 0.00 -0.11 1.69; N -1.31 0.49 -1.10; N(Y) -0.29 -1.81 0.04; N(X) 0.87 -0.52 -1.59; N 0.72 1.74 0.20; H(H) 0.57 -1.49 -1.15; H -1.10 -2.14 -0.48; H -0.29 -2.31 0.92; Si -0.53 0.02 -2.51; Si 1.38 -0.69 2.19; O 2.46 -0.68 0.89; Si -0.45 2.70 1.03; Si -2.69 1.10 -0.42; N -2.04 1.93 1.01; O 2.86 1.36 -1.39; Si 2.15 -1.19 -2.52; N -1.14 -1.32 -3.37; N -0.26 1.21 -3.66; O -2.76 -2.50 -1.12; N 2.93 -2.37 -1.50; O -1.85 -3.85 1.05; N 1.37 -2.51 -3.37; N 2.64 0.09 -3.55; N 0.89 -4.47 -1.24; Si 2.06 -3.66 -2.28", "rates": {"25 °C": {"log10_prefactor_per_s": 15.1, "log10_rate_once_there_per_s": -20.0, "log10_rate_at_1_bar_per_s": -37.1, "its_range_over_the_methods": [-42.9, -35.9], "free_energy_of_reaction_eV": 2.18}, "400 °C": {"log10_prefactor_per_s": 14.0, "log10_rate_once_there_per_s": -1.5, "log10_rate_at_1_bar_per_s": -14.1, "its_range_over_the_methods": [-16.7, -13.5], "free_energy_of_reaction_eV": 2.85}, "900 °C": {"log10_prefactor_per_s": 13.7, "log10_rate_once_there_per_s": 4.8, "log10_rate_at_1_bar_per_s": -6.1, "its_range_over_the_methods": [-7.5, -5.7], "free_energy_of_reaction_eV": 3.72}}}, "doubts": ["Some of these results are doubtful; see the notes after them."], "notes_on_the_results": {"doubts": ["The path's own end is only 0.01 eV under its top, so the way on to the products' lowest form may pass higher."]}}, {"cell": 3, "atoms_M_and_X": [84, 3], "chosen_for": "being typical", "outcome": "The path has 2 saddles. The barrier counts from another minimum of the molecule's, which lies 0.04 eV under the path's start. The molecule rests on another atom than M, and the barrier includes its move from there, where it may split more easily. The products' lowest form is 0.16 eV under the path's own end. M and X are still bonded at the path's end, so any barrier to their parting isn't included.", "over_the_free_gas_and_the_bare_film_eV": {"before the top": {"r²SCAN+rVV10": 0.5, "r²SCAN": 0.83, "rev-vdW-DF2": 0.58, "PBE0-D3(BJ)": 0.36}, "top": {"r²SCAN+rVV10": 2.97, "r²SCAN": 3.32, "rev-vdW-DF2": 2.88, "PBE0-D3(BJ)": 2.91}, "products": {"r²SCAN+rVV10": 2.08, "r²SCAN": 2.38, "rev-vdW-DF2": 2.27, "PBE0-D3(BJ)": 1.87}}, "barrier_eV": {"r²SCAN+rVV10": 2.47, "r²SCAN": 2.49, "rev-vdW-DF2": 2.3, "PBE0-D3(BJ)": 2.55}, "r²SCAN+rVV10": {"zero-point_energies_to_add_eV": {"before the top": 0.19, "top": 0.02, "products": 0.18}, "top's_imaginary_wavenumber_with_the_rest_of_the_film_held_per_cm": 649, "each_step's_start,_saddle_and_end_over_the_path's_start,_at_the_search's_settings,_eV": [[0.0, 2.42, 1.72], [1.72, 1.97, 1.72]], "bare_film": {"M's_neighbours_Å": "N 1.68, N 1.75, N 1.75, N 1.75", "X's_neighbours_Å": "Si 1.71, Si 1.73, Si 1.75", "angles_at_X_from_M_degrees": [90, 151], "distances_Å": {"M–X": 1.75}, "Bader_charges": {"M": 3.11, "X": -2.29}, "gap_at_Γ_eV": {"r²SCAN+rVV10": 3.21, "PBE0-D3(BJ)": 4.96}}, "before the top": {"distances_Å": {"M–X": 1.76, "M–Y": 3.9, "Y–H": 1.01, "X–H": 3.7}, "Bader_charges": {"M": 3.1, "X": -2.29, "Y": -1.45, "H": 0.46}, "Y's_neighbours_Å": "H 1.01, H 1.02, H 1.03, Si 1.93", "other_bonds_changed": {"made": {"Si–N(Y)": 1}}, "gap_at_Γ_eV": {"r²SCAN+rVV10": 3.29, "PBE0-D3(BJ)": 5.04}}, "top": {"distances_Å": {"M–X": 1.82, "M–Y": 2.99, "Y–H": 1.75, "X–H": 1.16}, "Bader_charges": {"M": 3.12, "X": -2.14, "Y": -1.53, "H": 0.49}, "other_bonds_changed": {"made": {"Si–N(Y)": 1}}, "gap_at_Γ_eV": {"r²SCAN+rVV10": 3.3, "PBE0-D3(BJ)": 5.06}}, "products": {"distances_Å": {"M–X": 2.89, "M–Y": 1.67, "Y–H": 2.43, "X–H": 1.02}, "Bader_charges": {"M": 3.13, "X": -1.99, "Y": -1.66, "H": 0.45}, "Y's_neighbours_Å": "H 1.00, H 1.01, Si 1.67", "gap_at_Γ_eV": {"r²SCAN+rVV10": 3.31, "PBE0-D3(BJ)": 5.06}}, "atoms_about_M_at_the_top_Å": "Si(M) 0.00 0.00 0.00; N -1.21 0.58 0.97; N 0.65 1.20 -1.01; N -0.57 -1.37 -0.88; N(X) 1.13 -1.10 0.91; H(H) 1.86 -0.22 0.69; Si 0.20 -2.52 0.13; Si -2.54 1.09 -0.02; Si 0.36 1.17 -2.67; O 0.41 2.77 0.90; N(Y) 2.48 1.40 0.90; Si 1.63 2.49 -0.27; O 0.58 0.33 3.24; H 2.34 1.60 1.88; O 2.88 -1.03 -1.58; Si 2.26 -1.71 2.14; H 3.49 1.37 0.80; O 2.92 2.40 -1.28; N 3.69 -1.10 1.38; O 1.94 -3.29 1.87; Si 4.09 -1.10 -0.44", "rates": {"25 °C": {"log10_prefactor_per_s": 15.5, "log10_rate_once_there_per_s": -26.2, "log10_rate_at_1_bar_per_s": -45.7, "its_range_over_the_methods": [-51.7, -44.2], "free_energy_of_reaction_eV": 2.73}, "400 °C": {"log10_prefactor_per_s": 14.1, "log10_rate_once_there_per_s": -4.3, "log10_rate_at_1_bar_per_s": -17.9, "its_range_over_the_methods": [-20.5, -17.2], "free_energy_of_reaction_eV": 3.39}, "900 °C": {"log10_prefactor_per_s": 13.7, "log10_rate_once_there_per_s": 3.2, "log10_rate_at_1_bar_per_s": -8.3, "its_range_over_the_methods": [-9.8, -7.9], "free_energy_of_reaction_eV": 4.25}}}}, {"cell": 3, "atoms_M_and_X": [93, 5], "chosen_for": "low products", "outcome": "The path has 2 saddles. The barrier counts from another minimum of the molecule's, which lies 0.48 eV under the path's start. The molecule rests on another atom than M, and the barrier includes its move from there, where it may split more easily. The products' lowest form is 0.06 eV under the path's own end.", "over_the_free_gas_and_the_bare_film_eV": {"before the top": {"r²SCAN+rVV10": -0.97, "r²SCAN": -0.65, "rev-vdW-DF2": -0.86, "PBE0-D3(BJ)": -1.02}, "top": {"r²SCAN+rVV10": 0.52, "r²SCAN": 0.84, "rev-vdW-DF2": 0.65, "PBE0-D3(BJ)": 0.48}, "products": {"r²SCAN+rVV10": -1.15, "r²SCAN": -0.86, "rev-vdW-DF2": -0.82, "PBE0-D3(BJ)": -1.28}}, "barrier_eV": {"r²SCAN+rVV10": 1.49, "r²SCAN": 1.48, "rev-vdW-DF2": 1.51, "PBE0-D3(BJ)": 1.49}, "r²SCAN+rVV10": {"zero-point_energies_to_add_eV": {"before the top": 0.17, "top": 0.05, "products": 0.13}, "top's_imaginary_wavenumber_with_the_rest_of_the_film_held_per_cm": 1402, "each_step's_start,_saddle_and_end_over_the_path's_start,_at_the_search's_settings,_eV": [[0.0, 0.13, 0.01], [0.01, 1.01, -0.58]], "bare_film": {"M's_neighbours_Å": "O 1.61, N 1.73, N 1.74, N 1.87", "X's_neighbours_Å": "Si 1.71, Si 1.72, Si 1.87", "angles_at_X_from_M_degrees": [89, 153], "distances_Å": {"M–X": 1.87}, "Bader_charges": {"M": 3.1, "X": -2.27}, "gap_at_Γ_eV": {"r²SCAN+rVV10": 3.21, "PBE0-D3(BJ)": 4.96}}, "before the top": {"distances_Å": {"M–X": 1.87, "M–Y": 4.72, "Y–H": 1.03, "X–H": 5.34}, "Bader_charges": {"M": 3.1, "X": -2.27, "Y": -1.4, "H": 0.48}, "Y's_neighbours_Å": "H 1.02, H 1.02, H 1.03, Si 1.91", "other_bonds_changed": {"made": {"Si–N(Y)": 1}}, "gap_at_Γ_eV": {"r²SCAN+rVV10": 3.29, "PBE0-D3(BJ)": 5.04}}, "top": {"distances_Å": {"M–X": 2.75, "M–Y": 1.81, "Y–H": 1.31, "X–H": 1.43}, "Bader_charges": {"M": 3.12, "X": -2.14, "Y": -1.54, "H": 0.46}, "gap_at_Γ_eV": {"r²SCAN+rVV10": 3.36, "PBE0-D3(BJ)": 5.11}}, "products": {"distances_Å": {"M–X": 3.12, "M–Y": 1.7, "Y–H": 3.43, "X–H": 1.02}, "Bader_charges": {"M": 3.14, "X": -2.09, "Y": -1.61, "H": 0.52}, "Y's_neighbours_Å": "H 1.00, H 1.01, Si 1.70", "gap_at_Γ_eV": {"r²SCAN+rVV10": 3.36, "PBE0-D3(BJ)": 5.1}}, "atoms_about_M_at_the_top_Å": "Si(M) 0.00 0.00 0.00; O 0.58 -1.40 -0.68; N 1.31 0.99 -0.48; N -0.67 0.37 1.58; N(Y) -1.67 -0.32 -0.61; H(H) -1.57 -1.43 0.08; H -2.42 0.28 -0.27; H -1.87 -0.57 -1.58; N(X) -1.09 -2.24 1.16; Si -1.60 -1.01 2.13; Si 1.41 1.31 -2.19; Si 0.02 -2.34 -1.85; Si 2.92 0.59 0.31; O -0.98 -1.47 -2.86; N -3.29 -0.95 1.70; O -0.72 -3.59 -1.19; Si -0.36 -3.64 1.66; O 1.23 -3.89 1.42; Si -4.19 -2.10 0.71; N -4.05 -2.38 -1.02; O -0.59 -3.74 3.26; N -1.03 -5.08 1.03", "rates": {"25 °C": {"log10_prefactor_per_s": 14.6, "log10_rate_once_there_per_s": -10.6, "log10_rate_at_1_bar_per_s": -10.6, "its_range_over_the_methods": [-11.0, -10.6], "free_energy_of_reaction_eV": -0.57}, "400 °C": {"log10_prefactor_per_s": 13.5, "log10_rate_once_there_per_s": 2.4, "log10_rate_at_1_bar_per_s": 0.1, "its_range_over_the_methods": [-2.3, 0.4], "free_energy_of_reaction_eV": 0.06}, "900 °C": {"log10_prefactor_per_s": 13.2, "log10_rate_once_there_per_s": 6.9, "log10_rate_at_1_bar_per_s": 2.0, "its_range_over_the_methods": [0.6, 2.2], "free_energy_of_reaction_eV": 0.85}}}}, {"cell": 3, "atoms_M_and_X": [109, 37], "chosen_for": "being typical", "outcome": "The path has one saddle. The products' lowest form is 1.11 eV under the path's own end. M and X stay bonded in the products.", "over_the_free_gas_and_the_bare_film_eV": {"before the top": {"r²SCAN+rVV10": 0.71, "r²SCAN": 1.04, "rev-vdW-DF2": 0.8, "PBE0-D3(BJ)": 0.58}, "top": {"r²SCAN+rVV10": 2.69, "r²SCAN": 3.02, "rev-vdW-DF2": 2.71, "PBE0-D3(BJ)": 2.55}, "products": {"r²SCAN+rVV10": 1.34, "r²SCAN": 1.68, "rev-vdW-DF2": 1.3, "PBE0-D3(BJ)": 1.16}}, "barrier_eV": {"r²SCAN+rVV10": 1.98, "r²SCAN": 1.98, "rev-vdW-DF2": 1.91, "PBE0-D3(BJ)": 1.97}, "r²SCAN+rVV10": {"zero-point_energies_to_add_eV": {"before the top": 0.17, "top": 0.01, "products": 0.17}, "top's_imaginary_wavenumber_with_the_rest_of_the_film_held_per_cm": 984, "bare_film": {"M's_neighbours_Å": "N 1.72, N 1.75, N 1.75, N 1.76", "X's_neighbours_Å": "Si 1.72, Si 1.72, Si 1.76", "angles_at_X_from_M_degrees": [118, 128], "distances_Å": {"M–X": 1.72}, "Bader_charges": {"M": 3.1, "X": -2.32}, "gap_at_Γ_eV": {"r²SCAN+rVV10": 3.21, "PBE0-D3(BJ)": 4.96}}, "before the top": {"distances_Å": {"M–X": 1.76, "M–Y": 2.1, "Y–H": 1.02, "X–H": 2.8}, "Bader_charges": {"M": 3.1, "X": -2.32, "Y": -1.31, "H": 0.47}, "Y's_neighbours_Å": "H 1.02, H 1.02, H 1.02, Si 2.10", "gap_at_Γ_eV": {"r²SCAN+rVV10": 3.43, "PBE0-D3(BJ)": 5.18}}, "top": {"distances_Å": {"M–X": 1.89, "M–Y": 1.88, "Y–H": 1.48, "X–H": 1.19}, "Bader_charges": {"M": 3.12, "X": -2.15, "Y": -1.57, "H": 0.47}, "gap_at_Γ_eV": {"r²SCAN+rVV10": 3.49, "PBE0-D3(BJ)": 5.24}}, "products": {"distances_Å": {"M–X": 1.96, "M–Y": 1.8, "Y–H": 3.24, "X–H": 1.03}, "Bader_charges": {"M": 3.1, "X": -2.04, "Y": -1.65, "H": 0.48}, "Y's_neighbours_Å": "H 1.02, H 1.02, Si 1.80, Si 2.10", "other_bonds_changed": {"made": {"N–Si": 1, "Si–N(Y)": 1}}, "gap_at_Γ_eV": {"r²SCAN+rVV10": 3.48, "PBE0-D3(BJ)": 5.23}}, "atoms_about_M_at_the_top_Å": "Si(M) 0.00 0.00 0.00; N -0.12 -0.97 1.46; N -1.16 1.18 -0.68; N -0.65 -1.18 -1.29; N(Y) 0.59 1.50 0.96; N(X) 1.75 0.07 -0.69; H(H) 1.67 0.86 0.20; H 0.37 2.41 0.57; H 1.23 1.62 1.73; Si -2.01 -0.42 -2.05; Si 0.58 -0.47 3.02; Si 2.19 1.49 -1.73; Si 3.14 -0.91 -0.24; N 0.81 1.83 -2.62; O 1.74 0.69 3.15; N 3.30 -0.82 1.46; N 2.83 2.63 -0.61; O 4.30 0.23 -0.53; Si 4.34 1.90 -0.17", "rates": {"25 °C": {"log10_prefactor_per_s": 15.4, "log10_rate_once_there_per_s": -18.1, "log10_rate_at_1_bar_per_s": -40.9, "its_range_over_the_methods": [-46.5, -38.5], "free_energy_of_reaction_eV": 1.99}, "400 °C": {"log10_prefactor_per_s": 14.1, "log10_rate_once_there_per_s": -0.7, "log10_rate_at_1_bar_per_s": -15.7, "its_range_over_the_methods": [-18.2, -14.6], "free_energy_of_reaction_eV": 2.67}, "900 °C": {"log10_prefactor_per_s": 13.7, "log10_rate_once_there_per_s": 5.2, "log10_rate_at_1_bar_per_s": -6.9, "its_range_over_the_methods": [-8.3, -6.3], "free_energy_of_reaction_eV": 3.54}}}}], "run_times": ["r²SCAN+rVV10 relaxation of the film alone, in VASP, 3 runs (110 atoms): 224 to 251 s each on 16 vCPUs (AMD EPYC, Intel Xeon).", "a search for the reaction's paths with the learned potential PET-MAD and D3(BJ), 3 runs (114 atoms): 4,080 to 4,995 s each on 8 vCPUs (AMD EPYC).", "r²SCAN+rVV10 search for the saddle and its two sides, in VASP, with the learned potential PET-MAD choosing the steps, 6 runs (114 atoms): 922 to 5,793 s each on 16 vCPUs (AMD EPYC, Intel Xeon).", "r²SCAN+rVV10 relaxation of the products, in VASP, with the learned potential PET-MAD choosing the steps, 6 runs (114 atoms): 112 to 248 s each on 16 vCPUs (AMD EPYC, Intel Xeon).", "r²SCAN+rVV10 relaxation of the film once the gas is taken out, in VASP, with the learned potential PET-MAD choosing the steps, 6 runs (110 atoms): 218 to 446 s each on 16 vCPUs (AMD EPYC, Intel Xeon).", "a search for the molecule's other poses with the learned potential PET-MAD and D3(BJ), 6 runs (114 atoms): 89 to 136 s each on 4 vCPUs (AMD EPYC, Intel Xeon).", "single points in r²SCAN+rVV10, then rev-vdW-DF2, then r²SCAN, then PBE0-D3(BJ), in VASP, 21 runs (4 to 114 atoms): 165 to 1,820 s each on 16 vCPUs (AMD EPYC, Intel Xeon).", "r²SCAN+rVV10 vibrations of the reacting atoms, by finite differences, in VASP, 24 runs (110 to 114 atoms): 477 to 1,895 s each on 16 vCPUs (AMD EPYC, Intel Xeon).", "r²SCAN+rVV10 single points with no spin, opposed spins and as a triplet, in VASP, 12 runs (114 atoms): 316 to 941 s each on 16 vCPUs (AMD EPYC, Intel Xeon).", "r²SCAN+rVV10 relaxation of the intact molecule, in VASP, with the learned potential PET-MAD choosing the steps (114 atoms): 508 s on 16 vCPUs (AMD EPYC).", "r²SCAN+rVV10 relaxation and vibrations of the free gas, in VASP (4 atoms): 650 s on 16 vCPUs (Intel Xeon)."]}